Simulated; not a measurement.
{"formula": "Gd2O2(SeO4)", "space_group": "I-42m", "property": "magnetocrystalline anisotropy and orbital moments", "method": {"name": "r²SCAN with spin–orbit coupling, in the projected form, by second variation, and then self-consistently, without the spins' canting", "program": "dft", "known_error": "On insulators of Gd and Eu in our tests, the results that passed our checks missed the measured anisotropy by up to 0.4 meV for each such atom. r²SCAN has no unique form for spins that can tilt. On 60 random magnets with small cells, in the DFT code but with older PAW data and coarser k-meshes, the spin–orbit part in its multicollinear form, which we trust less, differed from the projected form's by a median of 21%, and had the other sign for 6."}, "notes": ["These values belong to the calculated collinear order, which may well not be the real one, and another order would have others.", "In the calculated order, spins are opposed in all of the Gd–Gd pairs at 3.60 Å and in none at 4.08 Å. The real crystal's pattern can be another.", "A half-filled f shell has next to no orbital moment, so its own anisotropy is small. In our tests on gadolinium and on compounds of it and of europium, the results that passed our checks missed the measured anisotropy by up to 0.4 meV for each such atom in insulators, in r²SCAN, and by up to 1.8 in metals, in PBEsol.", "The anisotropy is for 0 K, and includes the dipolar energy. We haven't tested the orbital moments against measurements.", "The remaining notes are on the crystal's structure and ground state.", "The gap in r²SCAN is typically 20 to 30% too narrow, by our tests.", "r²SCAN can choose the wrong magnetic order, or give one to a crystal that really has none."], "caution": "Some of these results are doubtful; see the notes after them.", "values": {"anisotropy_constant_MJ_per_m3": -0.017, "anisotropy_energy_meV_per_magnetic_atom": -0.0069, "easy_plane_at_right_angles_to": "c", "direction_is_clear_of_the_known_error": false, "orbital_moments_μB": {"spins along c": {"Gd": 0.017}, "spins along a": {"Gd": 0.014}}}, "structure": {"cell": {"a": 4.084, "c": 15.123}, "sites": [["Gd", "4e", 0, 0, 0.3208], ["Se", "2a", 0, 0, 0], ["O", "4d", 0, 0.5, 0.25], ["O", "8i", 0.2242, 0.2242, 0.066]], "relaxed_in": "r²SCAN", "starting_structure": "a calculated one, made by putting other elements into a structure from the Materials Project or the Crystallography Open Database and relaxing it with the learned potential PET-OMat"}, "ground_state": {"method": "r²SCAN", "program": "dft", "energy_above_hull_meV_per_atom": 71, "magnetic_order": "antiferromagnetic"}, "notes_on_the_results": {"notes": ["Spin–orbit coupling is added to the collinear state by second variation, and then self-consistently. In r²SCAN the spin moments within atomic spheres are Gd ±6.86 μB. Without spin–orbit coupling, and on a rough k-mesh, the gap is about 4.4 eV. With the coupling, the narrowest in the self-consistent runs is 4.34 eV.", "The spins come out lying in the plane at right angles to c. Along c they cost 0.0069 meV per magnetic atom more, so K = −0.0174 MJ/m³. K is less than semilocal functionals can miss by for half-filled f shells, so which direction is easier isn't settled.", "In meV per magnetic atom, the energy along a less that along c is made of +0.156 from spin–orbit coupling in second variation, −0.005 from making it self-consistent and −0.158 from the dipolar fields between the atoms (without a sample's shape). Half the change in each element's spin–orbit energy is Gd +0.125, Se +0.001, O +0.006. That splits what two elements cause together equally between them, and would add up to the first part if second order were exact.", "Orbital moments are means over a site's atoms, projected on orthogonalised (Löwdin) atomic orbitals, in second variation, and positive where parallel to the atom's spin.", "The dipolar part is summed over the spin density of the run without spin–orbit coupling. It leaves out each atom's field on itself, taking an atom to be all the points that lie nearest to it.", "In its projected form, r²SCAN sees the spin density only along the direction that is being tested, so a tilt of the spins away from that direction has no exchange field. Symmetry lets the spins cant when they lie along some of these directions. The projected form leaves out the energy of that canting, which can exceed the whole anisotropy, and reverse its sign. Second variation in the multicollinear form, which includes canting but can also give an ion a false anisotropy, above all one of spin ½, would make the whole energy along a less that along c −0.0292 meV per magnetic atom, in place of −0.0069.", "The finest k-mesh has 512 points, with a smearing of 0.05 eV. The directions are compared by their free energies at that smearing. The PAW data and the cutoff, of 594 eV, are the defaults of the DFT code.", "The remaining notes are on the crystal's structure and ground state.", "The crystal lies 71 meV per atom above another structure of this formula, one built by analogy with a form of La₂SO₆, in space group C2/c."]}, "run_times": {"this_property": ["r²SCAN single point (9 atoms, 64 k-points, spin-polarised): 19 s on 8 vCPUs (Intel Xeon).", "NumPy and SciPy, dipolar sum over the spin density: 8 s on 8 vCPUs (Intel Xeon).", "r²SCAN single point with force-theorem magnetic anisotropy, continued from the converged state, 2 runs (9 atoms, 64 k-points, spin-polarised): 42 s and 1.8 min (512-point k-mesh for the non-self-consistent bands) on 8 vCPUs (Intel Xeon).", "r²SCAN+SOC single point, 2 runs (9 atoms, 512 k-points, non-collinear): 1.9 to 3.5 min each on 8 vCPUs (Intel Xeon).", "r²SCAN single point with force-theorem magnetic anisotropy (9 atoms, 64 k-points, 512-point k-mesh for the non-self-consistent bands, spin-polarised): 2.5 min on 8 vCPUs (Intel Xeon).", "Together these used 87 vCPU-minutes."]}}